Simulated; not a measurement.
{"what": "Decomposition of Al(C2H5)2F in the gas", "formula": "AlC4H10F", "about": "The first step by which one uncharged molecule falls into two, in the gas, which competes with atomic layer deposition. Routes of several steps, chains of radicals, reactions between molecules and those on surfaces weren't searched, and any of them can be far faster. The molecule is a precursor, a co-reactant or a possible by-product of a cycle that deposits a conductor, and may never have been made. Formulas show which atoms are joined, and no multiple bonds.", "method": {"program": "The DFT code, in Gaussian basis sets, with all electrons and scalar relativity (X2C), but for the values that are marked as in plane waves.", "search": "The learned potential OrbMol-v2 searched each species' shapes, conformers and spins. It also ranked the breaking of every bond outside a ring, and the usual eliminations, in which an atom or group moves through a ring of up to six to another that then leaves. It sought the saddles of up to six with low products. DFT followed the loss of each ligand from a metal, and what the potential found likeliest of the rest. Retro-ene steps, those that break two bonds of a ring, and most within one alkyl group weren't searched.", "structures": "The lowest few forms of each low spin, and the saddles, were relaxed in PBE0-D3(BJ), which also gave the harmonic vibrations. That used x2c-TZVPPall on C and H, and the energies' basis on other atoms.", "energies": "Single points on those structures, each with a search for lower electronic states, in x2c-TZVPPall (quadruple zeta from K on) with added diffuse functions, and with no counterpoise correction. Open shells are unrestricted, and so is a singlet where that lowers it. Each species has the spin that is lowest in ωB97M-V, which is the main method, and a saddle has the molecule's. ωB97M(2) is a double hybrid, which can fail badly for a partly filled d shell.", "CCSD(T)": "On restricted Hartree–Fock orbitals, in x2c-TZVPPall, plus MP2's change on going to x2c-QZVPPall with added diffuse functions. Hf to Hg instead have cc-pwCVTZ-PP and cc-pwCVQZ-PP, with core potentials. The valence is correlated, with any shells just under it. It isn't extrapolated to a complete basis.", "plane_waves": "Four functionals that are used on metals' surfaces are shown for comparison, and enter no rate. They are PAW single points on the same structures and spins, with 10 Å or more between periodic images, and cutoffs centred on 510 or 570 eV. RPBE has no dispersion, and optB88-vdW is close kin to rev-vdW-DF2, so their agreement shows little.", "thermal_terms": "An ideal gas of rigid rotors with unscaled harmonic vibrations, in one conformer. The entropy of modes under about 100 cm⁻¹ is damped by Grimme's formula. All the methods share these terms, and the spin–orbit shift.", "charges_and_bond_orders": "Intrinsic charges come from the DFT code's own form of intrinsic atomic orbitals, and bond orders are Wiberg–Mayer indices in similar orbitals.", "rates": "A channel with a saddle has transition-state theory's rate, with no tunnelling. One without is a rough ceiling, as no path was calculated: the equilibrium constant, times the rate at which its products would rejoin at every collision of hard spheres 5 Å across. That ceiling and kT/h cap every channel. A barrier to rejoining, a change of spin or the need to line up can make the real rate lower by powers of ten. Each is then slowed to 100 Pa of N2 by Lindemann and Hinshelwood's formula, with strong collisions and harmonic states. They're forward rates alone, and an error of 10 kJ/mol changes one 8-fold at 300 °C. The shared entropies' error can be tenfold too, and isn't in the spread."}, "check_against_measurements": "A check on 9 measured activation energies (of β-hydride elimination from alkyls of B, Al and Ga, and of the decay of SiH4, Si2H6 and GeH4) missed its marks, as only 5 gave a saddle in PBE0. With ωB97M-V added for such saddles, 9 of the same cases give one, and ωB97M-V is off by a mean of 10 kJ/mol (6.3%), and most on Si2H6, whose saddle lies under its products. Its changes between like molecules are 83% off, and too few are clear for a verdict. On 36 measured main-group bond enthalpies (nearly all to H, halogens or alkyls, and none of them to Ga or In), ωB97M-V is off by a mean of 10 kJ/mol (3.1%), and passes the marks that were set beforehand. Against 5 measured rates of silanes' and aluminium alkyls' eliminations at high pressure, the rates were off by a mean factor of 18.1 in ωB97M-V, 19.8 in PBE0-D3(BJ) and 86.0 in r²SCAN-D4. As free-energy barriers, in ωB97M-V, 8 differences between them of over 0.2 eV (0.68 on average) were 29% off, and 100% had the right sign. So ωB97M-V missed our pass mark (tenfold, with differences under 50% off and 85% right in sign). No transition metal's rate was checked, nor the slowing at low pressure.", "searched": {"starts_of_the_molecule": 36, "channels_ranked_by_the_learned_potential": 12, "saddles_sought": 4, "saddles_that_it_found": 4}, "channels": [{"reaction": "Al(C2H5)2F → AlH(C2H5)F + C2H4", "how": "H moves from C to Al through a ring of 4 atoms, and the bond between that Al and C breaks", "products_less_the_molecule": {"enthalpy_at_298_K_kJ_per_mol": {"ωB97M-V": 123.4, "PBE0-D3(BJ)": 137.3, "r²SCAN-D4": 130.4, "ωB97M(2)": 122.7, "CCSD(T)": 117.4}, "agreement": "They agree on its sign, and span 20 kJ/mol, or 16% of ωB97M-V's.", "the_same_in_plane_waves": {"rev-vdW-DF2": 115.4, "r²SCAN+rVV10": 131.6, "optB88-vdW": 113.0, "RPBE": 101.8}, "PBE0-D3(BJ)_entropy_at_298_K_and_1_bar_J_per_mol_K": 147}, "saddle": {"notes": "It's the lowest of 24 tries with the learned potential, refined in PBE0-D3(BJ). Only the potential's own saddle, which lies close by, was followed downhill to both sides.", "over_the_molecule": {"enthalpy_at_298_K_kJ_per_mol": {"ωB97M-V": 143.2, "PBE0-D3(BJ)": 135.9, "r²SCAN-D4": 123.3, "ωB97M(2)": 148.4, "CCSD(T)": 145.7}, "agreement": "They agree on its sign, and span 25 kJ/mol, or 18% of ωB97M-V's.", "the_same_in_plane_waves": {"rev-vdW-DF2": 120.3, "r²SCAN+rVV10": 122.2, "optB88-vdW": 120.0, "RPBE": 129.1}, "PBE0-D3(BJ)_entropy_at_298_K_and_1_bar_J_per_mol_K": -19}, "in_PBE0-D3(BJ)": {"imaginary_wavenumber_cm⁻¹": 652, "breaking": [{"bond": "C–H", "length_Å": 1.74, "PBE0_order": 0.28}, {"bond": "Al–C", "length_Å": 2.12, "PBE0_order": 0.41}], "forming": [{"bond": "Al–H", "length_Å": 1.668, "PBE0_order": 0.51}], "atoms_Å": "Al 0.000 0.000 0.000; C -0.508 -1.552 1.079; H 0.141 -2.392 0.811; H -1.518 -1.850 0.781; C -0.456 -1.295 2.582; H -1.116 -0.474 2.874; H 0.552 -1.031 2.916; H -0.759 -2.172 3.159; C 1.853 0.799 0.648; H 2.218 0.198 1.470; H 2.438 0.815 -0.264; C 0.956 1.836 0.899; H 0.844 2.653 0.197; H 0.634 2.058 1.908; H -0.698 1.396 0.587; F 0.010 0.021 -1.666"}}, "forward_rate_at_300_°C": {"log10_per_s_in_100_Pa_of_N2": {"ωB97M-V": -0.8, "PBE0-D3(BJ)": -0.1, "r²SCAN-D4": 1.0, "ωB97M(2)": -1.3, "CCSD(T)": -1.0}, "in_ωB97M-V": {"at_high_pressure": {"log10_per_s": -0.8, "Arrhenius_energy_kJ_per_mol": 151, "log10_of_the_prefactor_per_s": 12.9}, "log10_of_the_share_of_10_Pa_of_this_reactant_that_this_step_alone_would_split_at_equilibrium": -0.1}}}, {"reaction": "Al(C2H5)2F → Al(C2H5)F + C2H5", "how": "a ligand leaves the metal", "products_less_the_molecule": {"enthalpy_at_298_K_kJ_per_mol": {"ωB97M-V": 327.8, "PBE0-D3(BJ)": 303.4, "r²SCAN-D4": 290.8, "ωB97M(2)": 325.1, "CCSD(T)": 321.0}, "agreement": "They agree on its sign, and span 37 kJ/mol, or 11% of ωB97M-V's.", "the_same_in_plane_waves": {"rev-vdW-DF2": 296.1, "r²SCAN+rVV10": 291.0, "optB88-vdW": 295.5, "RPBE": 271.4}, "PBE0-D3(BJ)_entropy_at_298_K_and_1_bar_J_per_mol_K": 183}, "ceiling_on_the_forward_rate_at_300_°C": {"log10_per_s_in_100_Pa_of_N2": {"ωB97M-V": -10.3, "PBE0-D3(BJ)": -8.0, "r²SCAN-D4": -6.9, "ωB97M(2)": -10.0, "CCSD(T)": -9.6}, "in_ωB97M-V": {"at_high_pressure": {"log10_per_s": -10.3, "Arrhenius_energy_kJ_per_mol": 328, "log10_of_the_prefactor_per_s": 19.6}, "log10_of_the_share_of_10_Pa_of_this_reactant_that_this_step_alone_would_split_at_equilibrium": -8.1}}}, {"reaction": "Al(C2H5)2F → Al(C2H5)(CH2)F + CH3", "how": "a covalent bond breaks", "products_less_the_molecule": {"enthalpy_at_298_K_kJ_per_mol": {"ωB97M-V": 345.6, "PBE0-D3(BJ)": 338.7, "r²SCAN-D4": 311.1, "ωB97M(2)": 348.9, "CCSD(T)": 337.9}, "agreement": "They agree on its sign, and span 38 kJ/mol, or 11% of ωB97M-V's.", "the_same_in_plane_waves": {"rev-vdW-DF2": 341.9, "r²SCAN+rVV10": 312.5, "optB88-vdW": 332.6, "RPBE": 311.4}, "PBE0-D3(BJ)_entropy_at_298_K_and_1_bar_J_per_mol_K": 162}, "ceiling_on_the_forward_rate_at_300_°C": {"log10_per_s_in_100_Pa_of_N2": {"ωB97M-V": -12.7, "PBE0-D3(BJ)": -12.0, "r²SCAN-D4": -9.5, "ωB97M(2)": -13.0, "CCSD(T)": -12.0}, "in_ωB97M-V": {"at_high_pressure": {"log10_per_s": -12.7, "Arrhenius_energy_kJ_per_mol": 350, "log10_of_the_prefactor_per_s": 19.2}, "log10_of_the_share_of_10_Pa_of_this_reactant_that_this_step_alone_would_split_at_equilibrium": -9.3}}}, {"reaction": "Al(C2H5)2F → Al(C2H5)2 + F", "how": "a ligand leaves the metal", "products_less_the_molecule": {"enthalpy_at_298_K_kJ_per_mol": {"ωB97M-V": 672.6, "PBE0-D3(BJ)": 641.4, "r²SCAN-D4": 654.8, "ωB97M(2)": 665.7, "CCSD(T)": 669.4}, "agreement": "They agree on its sign, and span 31 kJ/mol, or 5% of ωB97M-V's.", "the_same_in_plane_waves": {"rev-vdW-DF2": 671.0, "r²SCAN+rVV10": 660.6, "optB88-vdW": 669.6, "RPBE": 632.0}, "spin–orbit_shift_within_those_kJ_per_mol (only degenerate radicals' and atoms' first-order lowering)": -1.7, "PBE0-D3(BJ)_entropy_at_298_K_and_1_bar_J_per_mol_K": 130}, "ceiling_on_the_forward_rate_at_300_°C": {"log10_per_s_in_100_Pa_of_N2": {"ωB97M-V": -44.5, "PBE0-D3(BJ)": -41.6, "r²SCAN-D4": -42.8, "ωB97M(2)": -43.8, "CCSD(T)": -44.2}, "in_ωB97M-V": {"at_high_pressure": {"log10_per_s": -44.5, "Arrhenius_energy_kJ_per_mol": 673, "log10_of_the_prefactor_per_s": 16.8}, "log10_of_the_share_of_10_Pa_of_this_reactant_that_this_step_alone_would_split_at_equilibrium": -25.2}}}], "these_channels_together": {"conditions": "10 Pa of the vapour in 100 Pa of N2. In ωB97M-V at 300 °C the fastest is Al(C2H5)2F → AlH(C2H5)F + C2H4, which has the rate of its saddle. It's for single molecules, with no oligomer counted.", "fastest_of_them_at_300_°C": "the same in every method", "log10_of_the_forward_rate_per_s": {"100 °C": {"ωB97M-V": -8.1, "PBE0-D3(BJ)": -7.1, "r²SCAN-D4": -5.3, "ωB97M(2)": -8.8, "CCSD(T)": -8.4}, "200 °C": {"ωB97M-V": -3.7, "PBE0-D3(BJ)": -2.9, "r²SCAN-D4": -1.5, "ωB97M(2)": -4.3, "CCSD(T)": -4.0}, "300 °C": {"ωB97M-V": -0.8, "PBE0-D3(BJ)": -0.1, "r²SCAN-D4": 1.0, "ωB97M(2)": -1.3, "CCSD(T)": -1.0}, "400 °C": {"ωB97M-V": 1.3, "PBE0-D3(BJ)": 1.8, "r²SCAN-D4": 2.8, "ωB97M(2)": 0.9, "CCSD(T)": 1.1}}, "spread_across_methods_in_powers_of_ten": {"100 °C": 3.5, "200 °C": 2.8, "300 °C": 2.3, "400 °C": 1.9}, "°C_at_which_the_forward_rate_reaches_0.01_per_s": {"ωB97M-V": 255, "PBE0-D3(BJ)": 230, "r²SCAN-D4": 185, "ωB97M(2)": 270, "CCSD(T)": 260}, "°C_at_which_Al(C2H5)2F → AlH(C2H5)F + C2H4_alone_would_split_1%_of_10_Pa_of_its_reactant_at_equilibrium": {"ωB97M-V": 135, "PBE0-D3(BJ)": 180, "r²SCAN-D4": 155, "ωB97M(2)": 135, "CCSD(T)": 115}}, "species": [{"species": "Al(C2H5)2F", "spin_in_ωB97M-V": "singlet", "in_PBE0-D3(BJ)": {"ligands": [{"ligand": "C2H5", "count": 2, "distances_Å": {"Al–C": [1.951]}, "summed_bond_order": 0.81, "intrinsic_charge_e": -0.37}, {"ligand": "F", "count": 1, "distances_Å": {"Al–F": [1.661]}, "summed_bond_order": 0.66, "intrinsic_charge_e": -0.61}], "centre's_charge_e": {"intrinsic": 1.34, "Bader": 2.35}, "dipole_moment_D": 1.93, "highest_filled_level_eV": -7.25, "orbital_gap_eV": 6.72, "zero_point_energy_kJ_per_mol": 345.2, "entropy_at_298_K_J_per_mol_K": 398, "atoms_Å": "Al 0.000 0.000 0.000; C -1.210 -1.027 1.134; H -0.866 -2.069 1.135; H -2.187 -1.063 0.638; C -1.358 -0.514 2.567; H -1.746 0.507 2.594; H -0.401 -0.500 3.094; H -2.039 -1.132 3.156; C 1.063 1.530 0.577; H 0.401 2.205 1.135; H 1.769 1.163 1.336; C 1.812 2.293 -0.515; H 2.493 1.641 -1.065; H 2.403 3.117 -0.108; H 1.125 2.718 -1.250; F 0.140 -0.479 -1.584"}}, {"species": "Al(C2H5)F", "spin_in_ωB97M-V": "doublet", "in_PBE0-D3(BJ)": {"ligands": [{"ligand": "C2H5", "count": 1, "distances_Å": {"Al–C": [1.981]}, "summed_bond_order": 0.86, "intrinsic_charge_e": -0.32}, {"ligand": "F", "count": 1, "distances_Å": {"Al–F": [1.663]}, "summed_bond_order": 0.68, "intrinsic_charge_e": -0.61}], "centre's_charge_e": {"intrinsic": 0.94, "Bader": 1.56}, "atoms_Å": "Al 0.000 0.000 0.000; C 1.536 1.060 -0.667; H 1.392 2.062 -0.245; H 2.411 0.643 -0.155; C 1.744 1.113 -2.174; H 2.614 1.720 -2.439; H 1.902 0.119 -2.596; H 0.881 1.544 -2.687; F -0.183 -0.026 1.653"}}, {"species": "C2H5", "spin_in_ωB97M-V": "doublet", "in_PBE0-D3(BJ)": {"bond_lengths_Å": {"C–H": [1.08, 1.09, 1.1], "C–C": [1.48]}, "atoms_Å": "C 0.000 0.000 0.000; H -0.534 0.409 0.847; H -0.582 -0.301 -0.861; C 1.445 -0.302 0.085; H 1.968 0.394 0.744; H 1.925 -0.270 -0.895; H 1.629 -1.309 0.488"}}, {"species": "Al(C2H5)2", "spin_in_ωB97M-V": "doublet", "in_PBE0-D3(BJ)": {"ligands": [{"ligand": "C2H5", "count": 2, "distances_Å": {"Al–C": [1.981]}, "summed_bond_order": 0.86, "intrinsic_charge_e": -0.36}], "centre's_charge_e": {"intrinsic": 0.71, "Bader": 1.47}, "atoms_Å": "Al 0.000 0.000 0.000; C -1.199 0.236 1.559; H -1.854 1.080 1.300; H -0.562 0.613 2.370; C -2.026 -0.953 2.036; H -2.685 -1.326 1.248; H -1.390 -1.789 2.336; H -2.656 -0.702 2.894; C 1.145 1.546 -0.475; H 1.747 1.750 0.422; H 0.466 2.406 -0.558; C 2.039 1.447 -1.706; H 2.740 0.614 -1.626; H 2.629 2.354 -1.863; H 1.454 1.280 -2.614"}}, {"species": "F", "spin_in_ωB97M-V": "doublet"}, {"species": "Al(C2H5)(CH2)F", "spin_in_ωB97M-V": "doublet", "in_PBE0-D3(BJ)": {"ligands": [{"ligand": "CH2", "count": 1, "distances_Å": {"Al–C": [1.918]}, "summed_bond_order": 0.93, "intrinsic_charge_e": -0.35}, {"ligand": "C2H5", "count": 1, "distances_Å": {"Al–C": [1.947]}, "summed_bond_order": 0.81, "intrinsic_charge_e": -0.37}, {"ligand": "F", "count": 1, "distances_Å": {"Al–F": [1.658]}, "summed_bond_order": 0.65, "intrinsic_charge_e": -0.61}], "centre's_charge_e": {"intrinsic": 1.32, "Bader": 2.37}, "atoms_Å": "Al 0.000 0.000 0.000; C -1.901 0.197 0.161; H -2.398 0.479 1.087; H -2.605 0.043 -0.652; C 1.259 0.288 1.457; H 1.854 -0.624 1.585; H 1.984 1.046 1.139; C 0.609 0.692 2.780; H 0.038 1.619 2.684; H -0.086 -0.070 3.139; H 1.348 0.850 3.570; F 0.584 -0.444 -1.487"}}, {"species": "CH3", "spin_in_ωB97M-V": "doublet", "in_PBE0-D3(BJ)": {"bond_lengths_Å": {"C–H": [1.08]}, "atoms_Å": "C 0.000 0.000 0.000; H 0.208 0.568 0.894; H -0.318 -1.029 0.076; H 0.110 0.460 -0.970"}}, {"species": "AlH(C2H5)F", "spin_in_ωB97M-V": "singlet", "in_PBE0-D3(BJ)": {"ligands": [{"ligand": "C2H5", "count": 1, "distances_Å": {"Al–C": [1.946]}, "summed_bond_order": 0.82, "intrinsic_charge_e": -0.37}, {"ligand": "F", "count": 1, "distances_Å": {"Al–F": [1.656]}, "summed_bond_order": 0.66, "intrinsic_charge_e": -0.61}, {"ligand": "H", "count": 1, "distances_Å": {"Al–H": [1.58]}, "summed_bond_order": 0.88, "intrinsic_charge_e": -0.25}], "centre's_charge_e": {"intrinsic": 1.23, "Bader": 2.34}, "atoms_Å": "Al 0.000 0.000 0.000; C 0.642 0.851 1.628; H 0.228 1.865 1.670; H 1.723 1.000 1.526; C 0.325 0.085 2.913; H 0.752 -0.920 2.901; H -0.751 -0.033 3.059; H 0.717 0.591 3.798; F 0.227 0.776 -1.445; H -0.733 -1.398 -0.069"}}, {"species": "C2H4", "spin_in_ωB97M-V": "singlet", "in_PBE0-D3(BJ)": {"bond_lengths_Å": {"C–H": [1.08], "C–C": [1.32]}, "atoms_Å": "C 0.000 0.000 0.000; H 0.339 -0.491 0.905; H 0.673 0.726 -0.442; C -1.177 -0.274 -0.539; H -1.516 0.216 -1.444; H -1.849 -1.000 -0.097"}}], "relaxed_again_in_plane_waves": {"method": "From the same search, relaxed in rev-vdW-DF2 with the spin held, and with vibrations by finite differences. Its entropy is harmonic, at 1 bar, with softer modes raised to 50 cm⁻¹.", "species": [{"species": "Al(C2H5)2F", "in_rev-vdW-DF2": {"spin": "singlet", "entropy_at_298_K_J_per_mol_K": 410, "wavenumbers_cm⁻¹_(imaginary_as_negative)": "17 36 76 127 134 185 243 255 315 498 525 613 654 798 888 912 932 941 989 999 1183 1190 1212 1216 1371 1372 1394 1397 1449 1450 1458 1461 2901 2916 2930 2930 2934 2945 2984 2990 2993 3005"}}]}, "run_times": ["search over shapes, conformers and spins, with the learned potential OrbMol-v2, 8 runs (4 to 16 atoms): 13 to 79 s each on 4 vCPUs (AMD EPYC, Intel Xeon).", "rev-vdW-DF2 relaxations and vibrations in plane waves, in the DFT code (16 atoms): 1,680 s on 8 vCPUs (AMD EPYC).", "single points in four functionals in plane waves, in the DFT code, in which at least one calculation stopped for want of memory (16 atoms): 79 s on 8 vCPUs (AMD EPYC).", "single points in four functionals in plane waves, in the DFT code (16 atoms): 62 s on 16 vCPUs (AMD EPYC).", "PBE0-D3(BJ) relaxations and vibrations, in the DFT code (16 atoms): 90 s on 8 vCPUs (AMD EPYC).", "single points in four functionals, with PBE0's charges and bond orders, in the DFT code, 2 runs (16 atoms): 39 to 77 s each on 8 vCPUs (AMD EPYC).", "survey of the ways to fall apart, with the learned potential OrbMol-v2 (16 atoms): 75 s on 4 vCPUs (AMD EPYC).", "CCSD(T) in a triple-zeta basis, and MP2 in a quadruple-zeta one, in the DFT code, 4 runs (12 to 16 atoms): 49 to 153 s each on 16 vCPUs (AMD EPYC).", "single points in four functionals in plane waves, in the DFT code, 10 runs (1 to 16 atoms): 52 to 203 s each on 8 vCPUs (AMD EPYC).", "PBE0-D3(BJ) relaxations and vibrations, in the DFT code, 8 runs (1 to 15 atoms): 5 to 231 s each on 4 vCPUs (AMD EPYC).", "single points in four functionals, with PBE0's charges and bond orders, in the DFT code, 8 runs (1 to 15 atoms): 7 to 83 s each on 4 vCPUs (AMD EPYC).", "CCSD(T) in a triple-zeta basis, and MP2 in a quadruple-zeta one, in the DFT code, 2 runs (9 to 10 atoms): 18 to 49 s each on 8 vCPUs (AMD EPYC).", "CCSD(T) in a triple-zeta basis, and MP2 in a quadruple-zeta one, in the DFT code, 4 runs (1 to 7 atoms): 4 to 9 s each on 4 vCPUs (AMD EPYC).", "search for a saddle point, with the learned potential OrbMol-v2, 4 runs (16 atoms): 187 to 264 s each on 4 vCPUs (AMD EPYC, Intel Xeon).", "PBE0-D3(BJ) saddle search and vibrations, in the DFT code (16 atoms): 72 s on 8 vCPUs (AMD EPYC)."]}